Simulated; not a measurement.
{"formula": "KI", "space_group": "Fm-3m", "property": "the elastic constants, and the bulk, shear and Young's moduli", "method": {"name": "small strains, starting from the crystal as relaxed in LAK", "program": "VASP 6.6.1", "run_in": "LAK", "as_run": ["VASP strained the relaxed crystal, in LAK."], "in_general": "The cell is strained slightly along each independent direction, its atoms are relaxed, and the elastic constants are read from the stresses, in the ground state's own method and magnetic order. The moduli are Hill's means for a dense polycrystal at 0 K. They say how a perfect crystal gives at first, and nothing of when it yields or breaks. Our DFT code, VASP or ABINIT gives the forces and stresses, and our own scripts fit the constants to them. Outside our DFT code they also relax the atoms, and they correct VASP's stress for its cutoff."}, "notes": ["VASP strained the relaxed crystal, in LAK."], "caution": "Some of these results are doubtful; see the notes after them.", "values": {"bulk_modulus_in_GPa": 15, "shear_modulus_in_GPa": 7, "Young's_modulus_in_GPa": 19}, "structure": {"cell": {"a": 7.049}, "sites": [["K", "4a", 0, 0, 0], ["I", "4b", 0.5, 0.5, 0.5]], "relaxed_in": "LAK", "starting_structure": "a measured one from the Crystallography Open Database"}, "notes_on_the_results": {"notes": ["Elastic constants in GPa (atoms relaxed under strains of about 1%): C₁₁ = 36.5, C₁₂ = 4.2, C₄₄ = 4.0.", "A polycrystal, by Hill's mean: bulk modulus 14.9 GPa, shear modulus 7.3 GPa, Young's modulus 18.9 GPa, Poisson's ratio 0.29. The crystal is so anisotropic that the mean is only a rough guide, since Reuss's and Voigt's bounds put the shear modulus between 5.8 and 8.9 GPa."]}, "run_times": {"this_calculation": ["The learned potential PET-OMat, finite-difference Hessian to precondition DFT's relaxation, 2 runs (2 atoms): 1 s each on 4 vCPUs (AMD EPYC).", "VASP, LAK relaxation in a fixed cell for the elastic constants, 2 runs (2 atoms, 6×6×6 k-mesh, 1 step): 39 s each on 4 vCPUs (AMD EPYC).", "Together these used 5.3 vCPU-minutes."]}}